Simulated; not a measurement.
{"formula": "Sr2ZnHfSe5", "space_group": "Cmc2_1", "property": "spin–orbit splittings at the band edges", "method": {"name": "r²SCAN with spin–orbit coupling", "program": "dft", "known_error": "In our tests on 11 semiconductors with no atom heavier than tellurium, r²SCAN's split-off energies were typically 5% under the measured ones (in Carrier and Wei, arXiv:cond-mat/0403409), while its gaps are usually too narrow, and its spin splittings have had only one test against measurement (Sakano et al., arXiv:1205.3005)."}, "notes": ["The bands, and so the gap, were made self-consistent with spin–orbit coupling, with no atom moved.", "Coordinates of k are in the reciprocal axes of the conventional cell."], "caution": "The crystal's structure or ground state is in some doubt; see the notes after the results.", "values": {"r²SCAN_gap_without_the_coupling_eV": 0.96, "r²SCAN_gap_with_the_coupling_eV": 0.88, "valence_top_at": "Γ", "conduction_bottom_at": "zone-boundary point k = (0, 1, 0)", "valence_split_off_energy_eV": 0.32, "valence_spin_splitting_meV": 0, "valence_spin_splitting_coefficient_α_eV_Å": 0.16, "conduction_spin_splitting_meV": 0, "conduction_spin_splitting_coefficient_α_eV_Å": "under 0.05"}, "structure": {"cell": {"a": 4.018, "b": 17.902, "c": 12.694}, "sites": [["Sr", "4a", 0, 0.1098, 0], ["Sr", "4a", 0, 0.1251, 0.3697], ["Zn", "4a", 0, 0.4436, 0.2408], ["Hf", "4a", 0, 0.2088, 0.6654], ["Se", "4a", 0, 0.0588, 0.6331], ["Se", "4a", 0, 0.2855, 0.0232], ["Se", "4a", 0, 0.3032, 0.3106], ["Se", "4a", 0, 0.3544, 0.6801], ["Se", "4a", 0, 0.5006, 0.4081]], "relaxed_in": "r²SCAN+rVV10", "starting_structure": "a calculated one from the Alexandria database"}, "ground_state": {"method": "r²SCAN+rVV10", "program": "dft", "energy_above_hull_meV_per_atom": 24, "magnetic_order": "none"}, "notes_on_the_results": {"notes": ["Without the coupling, the valence edge at Γ has three levels within 207 meV. With it, the second pair of levels there lies 82 meV lower than the first, and the third 405 meV lower. That fits one threefold level which the crystal field has split, with a split-off energy of 325 meV, though the levels' orbitals weren't examined.", "Without the coupling, the conduction edge isn't a threefold level that lies clear of the other bands, so it gets no split-off energy.", "Spins at the valence edge: the band's two branches lie within 1 meV of each other. Near Γ they part by 2αk, with a linear coefficient α of 0.16 eV Å along [1 0 0], 0.06 along [0 1 0], and next to nothing at right angles to both. The spins keep mostly to one axis, along [0 1 0]. Their component along it makes up 98% of their squared length, with each direction of k weighted by its splitting squared. But the spin–orbit field that splits the branches keeps less to one axis than the spins do, since they follow it more fully along some axes than along others. The field's share, which is the largest α² over the sum of α² along α's three principal axes, is 85%, and counts as the overall share. Rashba's pattern makes up 35% of the spins' squared length, with the same weights.", "Spins at the conduction edge: the band's two branches lie within 1 meV of each other. Near the zone-boundary point k = (0, 1, 0) they have no splitting that is linear in k, or one with a coefficient under 0.05 eV Å. The fit gives about 0.023, which is too small to be resolved here.", "The remaining notes are on the crystal's structure and ground state.", "At its size, the gap in r²SCAN+rVV10 is typically 20 to 40% too narrow, by our tests, and can be under half the real one."]}, "run_times": {"this_property": ["r²SCAN single point (18 atoms, 24 k-points): 28 s on 4 vCPUs (AMD EPYC).", "r²SCAN single point (18 atoms, 120 k-points): 20 s on 16 vCPUs (AMD EPYC).", "r²SCAN single point with band energies (18 atoms, 81 k-points, bands at 69 k-points): 40 s on 16 vCPUs (AMD EPYC).", "r²SCAN single point with band energies (18 atoms, 81 k-points, bands at 8 k-points): 49 s on 4 vCPUs (AMD EPYC).", "r²SCAN+SOC single point with band energies (18 atoms, 40 k-points, with a search for the band edges over many further k-points): 2.5 min on 16 vCPUs (AMD EPYC).", "Together these used 61 vCPU-minutes."]}}